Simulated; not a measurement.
{"formula": "Zn2MnTe3", "space_group": "Cc", "property": "electronic permittivity and Born charges", "method": {"name": "HSE06 perturbation theory, with the ions held, on the structure from r²SCAN+rVV10, in its magnetic order and averaged over that order's domains", "program": "dft", "known_error": "In our tests of HSE06 on 15 magnetic insulators, beside four in which it gave no value or didn't finish, the electronic permittivity was typically 6% from the measured one, and no crystal's mean error was much over 10%, except in two compounds of Eu, whose values were 20 and 51% too high."}, "notes": ["The indices and the reflectance, at normal incidence, hold well below the gap and above the vibrations, and the polarisability is by Clausius and Mossotti's relation. A single permittivity is a mean over directions, and the single index and the reflectance follow from the mean electronic permittivity. The principal indices are listed lowest first, and the birefringence is their spread.", "Tensors have x along a and y in the plane of a and b, and a Born tensor is that of the atom at its site's listed position, with a row for each direction of the field. An element's sites are numbered in the structure's order.", "The structure's stability wasn't tested in HSE06.", "The values leave out spin–orbit coupling.", "The remaining notes are on the crystal's structure and ground state.", "Without a U, the gap in r²SCAN+rVV10 of a compound with moments on an open d shell can be several times too narrow.", "With spin–orbit coupling a gap in r²SCAN+rVV10 is usually too narrow, so it needn't be nearer the real one than the gap without.", "r²SCAN+rVV10 can choose the wrong magnetic order, or give one to a crystal that really has none."], "caution": "Some of these results are doubtful; see the notes after them.", "structure": {"cell": {"a": 7.538, "b": 13.063, "c": 7.5, "beta": 109.34}, "sites": [["Zn", "4a", 0, 0.0835, 0], ["Zn", "4a", 0.0001, 0.2474, 0.5004], ["Mn", "4a", 0.0005, 0.4164, 0.9994], ["Te", "4a", 0.1189, 0.0822, 0.3727], ["Te", "4a", 0.1285, 0.2463, 0.8737], ["Te", "4a", 0.1296, 0.4122, 0.3808]], "relaxed_in": "r²SCAN+rVV10", "starting_structure": "a calculated one from the Alexandria database"}, "values": {"electronic_permittivity": 6.9, "refractive_index": 2.63, "principal_refractive_indices": [2.619, 2.627, 2.635], "birefringence": 0.015, "reflectance_below_the_gap": 0.201, "electronic_polarisability_Å3_per_formula_unit": 27.6, "electronic_permittivity_tensor": [[6.86, 0, 0], [0, 6.9, 0], [0, 0, 6.94]], "born_charges_e": [{"site": "Zn1", "mean": 2.03, "tensor": [[2.04, 0.04, -0.05], [-0.05, 2.01, -0.01], [-0.04, 0, 2.04]]}, {"site": "Zn2", "mean": 2.04, "tensor": [[2.03, 0.03, 0.04], [-0.07, 2.04, -0.03], [0.04, 0.04, 2.05]]}, {"site": "Mn", "mean": 1.77, "tensor": [[1.76, 0, 0.03], [0, 1.8, -0.06], [0.03, 0.03, 1.75]]}, {"site": "Te1", "mean": -1.95, "tensor": [[-1.97, -0.01, 0], [0, -1.92, 0.02], [0.04, 0.01, -1.95]]}, {"site": "Te2", "mean": -1.95, "tensor": [[-1.94, 0, -0.03], [0.01, -1.96, -0.01], [-0.05, -0.02, -1.95]]}, {"site": "Te3", "mean": -1.94, "tensor": [[-1.92, 0.02, 0.01], [0.03, -1.97, -0.01], [-0.02, 0, -1.93]]}]}, "ground_state": {"method": "r²SCAN+rVV10", "program": "dft", "energy_above_hull_meV_per_atom": 17, "magnetic_order": "antiferromagnetic"}, "notes_on_the_results": {"notes": ["Those differ slightly, which adds to the error of any difference between the runs, and can by itself fail a check.", "The field's first k-mesh was too coarse, so HSE06's response is from a finer one.", "The remaining notes are on the crystal's structure and ground state.", "The ground state's band edges weren't searched for again with spin–orbit coupling, so its gap with that may be too wide."]}, "run_times": {"this_property": ["HSE06 single point (24 atoms, 12 k-points, spin-polarised): 71 s on 16 vCPUs (AMD EPYC).", "HSE06 DFPT permittivity and Born charges with their ground state (24 atoms, 12 k-points, spin-polarised): 78 min on 32 vCPUs (AMD EPYC).", "PBEsol+U single point, 2 runs (24 atoms, spin-polarised): 16 s (18 k-points) and 49 s (75 k-points) on 16 vCPUs (AMD EPYC).", "PBEsol+U single point with band energies, 2 runs (24 atoms, 75 k-points, spin-polarised): 44 s (bands at 7 k-points) and 4.0 min (bands at 94 k-points) on 16 vCPUs.", "PBEsol+U DFPT permittivity and Born charges with their ground state (24 atoms, 12 k-points, spin-polarised): 7.4 min on 16 vCPUs (AMD EPYC).", "PBEsol+U DFPT permittivity and Born charges with their ground state (24 atoms, 24 k-points, 75-point k-mesh for the density and further k-points of its own for the field's response, spin-polarised): 5.3 min on 32 vCPUs (AMD EPYC).", "HSE06 DFPT permittivity and Born charges with their ground state (24 atoms, 32 k-points, further k-points of its own for the field's response, spin-polarised): 64 min on 32 vCPUs (AMD EPYC).", "Together these used 83 vCPU-hours."]}}